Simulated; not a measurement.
{"formula": "V2Ni5Rh2", "space_group": "P-1", "property": "plasma frequency and Fermi velocity", "method": {"name": "r²SCAN", "program": "The DFT code and BoltzTraP2 26.3.1", "known_error": "In our tests on 28 metals, its plasma frequencies missed the measured ones by 13% in the median and were mostly too high, most of all in the magnets Fe and FeSn, at 1.7 and 2.6 times the measured."}, "notes": ["BoltzTraP2 interpolated the bands from 7889 irreducible k-points. The sums over the Fermi surface are at 300 K, without spin–orbit coupling. The plasma frequency is Drude's, unscreened. All electrons are taken to have one mean free path λ, which isn't calculated. Correlations that make electrons heavier are left out."], "structure": {"cell": {"a": 4.386, "b": 4.42, "c": 5.742, "alpha": 82.49, "beta": 75, "gamma": 80.57}, "sites": [["V", "2i", 0.2206, 0.4354, 0.1319], ["Ni", "1a", 0, 0, 0], ["Ni", "2i", 0.104, 0.2149, 0.5683], ["Ni", "2i", 0.4451, 0.8912, 0.2094], ["Rh", "2i", 0.3284, 0.666, 0.6746]], "relaxed_in": "r²SCAN", "starting_structure": "a calculated one from the Alexandria database"}, "values": {"plasma_frequency_eV": 3.33, "rms_fermi_velocity_1e5_m_per_s": 2.34, "resistivity_times_mean_free_path_1e-16_ohm_m2": 11.3, "lowest_plasma_frequency_eV": 2.57, "highest_plasma_frequency_eV": 3.88, "resistivity_times_mean_free_path_along_best_axis_1e-16_ohm_m2": 8.65, "resistivity_times_mean_free_path_along_worst_axis_1e-16_ohm_m2": 17.0}, "ground_state": {"method": "r²SCAN", "program": "dft", "energy_above_hull_meV_per_atom": 103, "magnetic_order": "none"}, "notes_on_the_results": {"notes": ["The plasma frequency is 3.88 eV at 8° from [110], 3.40 at 20° from [1−1−1] and 2.57 at 20° from [01−1], with a root mean square of 3.33. On their own k-mesh, these sums have 0.91 states per eV and atom at the Fermi level.", "The resistivity times λ is 8.65 × 10⁻¹⁶ Ω m² at 19° from [110], 10.9 at 16° from [1−1−1] and 17.0 at 18° from [1−11], with a harmonic mean of 11.3."]}, "run_times": {"this_property": ["r²SCAN single point with band energies, 17 runs (9 atoms, 432 k-points): from 10 s (bands at 380 k-points) to 32 s (bands at 986 k-points) on 16 vCPUs, summing to 6.5 min.", "BoltzTraP2, band interpolation and Boltzmann transport, 3 runs (9 atoms, 8 bands): from 6 s (380 irreducible k-points) to 37 s (2,857 irreducible k-points) on 4 vCPUs (Intel Xeon), summing to 50 s.", "BoltzTraP2, band interpolation and Boltzmann transport (9 atoms, 8 bands, 7,889 irreducible k-points): 2.5 min on 32 vCPUs (AMD EPYC).", "Together these used 3.1 vCPU-hours."]}}